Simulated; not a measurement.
{"title": "On fluorinated monoclinic ZrO₂(-111), with 18.0 F per nm², one Zr atom takes 4 I in exchange for the surface's halide", "sort": "ligand exchange", "process": "A model of a step in thermal atomic layer etching. Materials and reagents are varied systematically, so this pair needn't be a known or workable etch.", "surface": "fluorinated monoclinic ZrO₂(-111), with 18.0 F per nm². The reacting atom is one of the top Zr atoms, chosen for its bonds to F. As prepared it has 5 F and 3 O as neighbours, of which 1 F is terminal. But the starting surface here is a rebuilt form that a search found, 0.85 eV below the prepared one in r²SCAN+rVV10, in which the Zr atom has already come out onto the surface, 6.4 Å from its site, and has 6 F as neighbours. An O and an F have also traded sites 8 Å from that atom, which gives 0.2 eV of that gain.", "notation": "Each energy is that of its equation's right side less the left, so it's negative where energy is released. What isn't in square brackets is a gas.", "series": [{"series": "On fluorides and fluorinated surfaces, a metal atom takes 4 I in exchange for the surface's halide", "what_changes": "the surface", "here": "fluorinated monoclinic ZrO₂(-111), with 18.0 F per nm²"}, {"series": "On fluorinated monoclinic ZrO₂(-111), with 18.0 F per nm², one Zr atom takes 4 of an anionic ligand in exchange for the surface's halide", "what_changes": "the ligand", "here": "I"}, {"series": "On fluorinated monoclinic ZrO₂(-111), with 18.0 F per nm², one Zr atom takes one I after another", "what_changes": "their number", "here": 4}, {"series": "On fluorides and fluorinated surfaces, a metal atom takes as many I as its valence", "what_changes": "the surface", "here": "fluorinated monoclinic ZrO₂(-111), with 18.0 F per nm²"}], "method": {"slab": "The slab was cut from the bulk crystal, with 3 trilayers, of which the lowest is held. Some of the top layer's O were each exchanged for two F, at places that were sought with the learned potential PET-MAD and ranked in r²SCAN+rVV10. That layer is an oxyfluoride, with about a quarter of the F below the surface. Its back has the same ending, which is held too. For this record DFT relaxed all but the 48 held atoms of the slab's 132 (Zr₃₆O₄₈F₄₈), in a periodic cell of 11.97 by 12.18 Å at 114° (1.33 nm²) that is 30 Å high.", "dft": "Plane-wave PAW DFT in our DFT code, with a cutoff of 570 eV (around which the plane waves fade out), the Γ point alone, Gaussian smearing of 0.02 eV and a dipole correction. Each gas is one molecule in a box, at the same cutoff. Structures were converged on r²SCAN+rVV10's own forces, to 0.03 eV/Å unless a doubt says otherwise, by our optimiser, in which a learned potential only chooses the next point. Each energy is then a single point with a search for lower electronic states, magnetic ones included. The values in HSE06-D3(BJ), rev-vdW-DF2, RPBE and ωB97M-V are such single points on r²SCAN+rVV10's structures, and not those methods' own minima or saddles. RPBE has no dispersion term, so can put a state that dispersion binds, as it does a large adsorbed molecule, far too high.", "search": "Each changed surface was searched with the potential PET-MAD-S 1.6, learned from r²SCAN without spin, with D3(BJ) added, in 432 to 768 relaxations from random starts, short hot dynamics, ligands placed anew and hops of anions. Only forms in which every ligand is whole and bonded to the reacting atom, and no other metal atom has moved by over 1.6 Å, were counted. Those counts include a deeper search, from new starts and with more moves of anions, for the starting surface, the surface with 3 I on its Zr atom and 3 F fewer, the surface with 4 I on its Zr atom and 4 F fewer and the surface without its Zr atom and 4 F. The prepared surface stays the start unless DFT puts another form over 0.1 eV lower. A further search began from a form of the state before that DFT had relaxed. The vacancy was also searched without the limit on moves, which found nothing over 0.1 eV below the given form. More starts were then made from these states' forms and their relatives' (with other ligands, or more or fewer, on this slab or a like one), and most were first relaxed and ranked with a second learned potential. Such a start led DFT to the given form of [the starting surface], [the surface with 3 I on its Zr atom and 3 F fewer], [the surface with 4 I on its Zr atom and 4 F fewer] and [the surface without its Zr atom and 4 F]. This record's counts and times leave out that ranking, and the starts that weren't kept. Molecules' shapes and spins were searched with the learned potential OrbMol-v2. DFT relaxed the lowest one or few of each, and its own lowest is given. A lower form may exist."}, "known_errors": ["This sort missed our check against the temperatures at which chlorosilanes and TiCl₄ begin to etch fluoride powders, which tests only an order. Over 17 cases, the energy of an atom's whole removal from one flat face in r²SCAN+rVV10 put 28 of 38 like pairs (74%) in the measured order, where the mark was 75% and chance gives 50%. Those cases rest on seven slabs, and no other ligand or sort of surface was tested.", "A search with twice the effort and another seed led DFT to a form of one of the changed surfaces over 0.1 eV lower in 11 of 46 repeated cases (by up to 1.33 eV). Those repeats were made without any deeper search. On halides, slabs with 1.5 to 2.1 times the atoms changed 12 cases' energies by 0.076 eV on average (2.1% of their mean size), and by at most 0.22. VASP, on the same structures and where it found the same total moments, changed 26 cases' energies by 0.035 eV on average (1.3% of their mean size), and by at most 0.18. A finer k-mesh changed 24 cases' energies by 0.007 eV on average (0.2% of their mean size), and by at most 0.08.", "With two or more ligands on the atom, one search alone can miss a far lower form. ", "Molecules and crystals passed our check of the changes between like cases, against measured or tabulated enthalpies, which include the vibrations that these energies lack. r²SCAN+rVV10's mean errors, with their shares of the enthalpies' mean size, were 0.17 eV (5%) for 19 sublimations of halides, 0.10 eV (9%) for 13 gaseous dimers and adducts, 0.31 eV (33%) for 9 gas reactions that each exchange two to four F for Cl (half of it from InF₃ alone) and 0.33 eV (35%) for 4 reactions that form gaseous acetylacetonates. In the first two groups its values mostly lie above the enthalpies. On r²SCAN+rVV10's structures the four shares were 4, 8, 50 and 52% in HSE06-D3(BJ); 11, 10, 39 and 46% in rev-vdW-DF2; 43, 42, 41 and 53% in RPBE; 4, 5, 35 and 24% in ωB97M-V.", "Energies are electronic ones, extrapolated to no smearing, with no zero-point, thermal or entropy terms and no spin–orbit coupling. They hold for this slab and coverage, and the slab's size wasn't varied for this case.", "These are differences between minima. No barrier was calculated, nor any decomposition of the ligands, and each gas is the one written molecule, though some would condense or form larger ones."], "doubts": ["Some of these results are doubtful; see the notes after them."], "values": [{"quantity": "energy to take up the last ligand from its acid", "definition": "[the surface with 3 I on its Zr atom and 3 F fewer] + HI → [the surface with 4 I on its Zr atom and 4 F fewer] + HF", "eV": {"r²SCAN+rVV10": 0.65, "HSE06-D3(BJ)": 0.2, "rev-vdW-DF2": 0.68, "RPBE": 1.18, "ωB97M-V": 0.59}, "agreement": "The 4 methods with dispersion agree on the sign, and span 0.48 eV, or 74% of r²SCAN+rVV10's value. RPBE, without dispersion, has the same sign as r²SCAN+rVV10."}, {"quantity": "energy for the atom to leave with its ligands", "definition": "[the surface with 4 I on its Zr atom and 4 F fewer] → [the surface without its Zr atom and 4 F] + ZrI₄", "eV": {"r²SCAN+rVV10": 2.1, "HSE06-D3(BJ)": 2.49, "rev-vdW-DF2": 1.56, "ωB97M-V": 2.33}}, {"quantity": "energy for the atom to leave as its plain halide", "definition": "[the starting surface] → [the surface without its Zr atom and 4 F] + ZrF₄", "eV": {"r²SCAN+rVV10": 2.66, "HSE06-D3(BJ)": 2.46, "rev-vdW-DF2": 2.09, "RPBE": 0.89, "ωB97M-V": 2.71}, "agreement": "The 4 methods with dispersion agree on the sign, and span 0.62 eV, or 23% of r²SCAN+rVV10's value. RPBE, without dispersion, has the same sign as r²SCAN+rVV10."}, {"quantity": "energy of the whole removal from this site", "definition": "[the starting surface] + 4 HI → [the surface without its Zr atom and 4 F] + ZrI₄ + 4 HF", "eV": {"r²SCAN+rVV10": 3.8, "HSE06-D3(BJ)": 3.2, "rev-vdW-DF2": 3.41, "RPBE": 2.29, "ωB97M-V": 4.09}, "agreement": "The 4 methods with dispersion agree on the sign, and span 0.89 eV, or 23% of r²SCAN+rVV10's value. RPBE, without dispersion, has the same sign as r²SCAN+rVV10."}], "notes": ["With 4 I, 1 of the surface's own O has changed site. That state's energy includes this, on which the methods can differ much.", "With 4 I, the Zr atom has moved 6.8 Å from its place in the rebuilt surface."], "states": {"about": "All of these are r²SCAN+rVV10's, unless a key names another method. An atom's number is its place in the cell, and a bonded neighbour is any atom within about 1.3 times the sum of the covalent radii. A slab's gap and edges are those of the whole thin slab at its k-points, surface states and underside included, so they aren't the material's own. Where a molecule has no bound empty level, its LUMO is a state of its box. The dipole is the whole cell's, and is positive where its positive end is on top. Numbers differ from state to state. Positions are those of the reacting atom, its ligands and their bonded neighbours, or of the atoms around a vacancy, with the vacuum along +z.", "each": [{"state": "the starting surface", "formula": "Zr₃₆O₄₈F₄₈", "other_starts_relaxed_by_dft_lie_higher_by_eV": [0.19, 0.33, 0.33, 0.37, 0.37, 0.43, 0.43, 0.85], "bonded_neighbours_Å": {"Zr112": "F128 1.89, F131 1.89, F95 1.90, F124 2.22, F130 2.22, F127 2.24"}, "bonds_that_tie_it_to_the_surface_Å": {"Zr112": [2.22, 2.22, 2.24]}, "bader_charges_e": {"Zr112": 2.82}, "gap_eV": {"r²SCAN+rVV10": 4.6, "HSE06-D3(BJ)": 5.74}, "band_edges_from_the_vacuum_eV": {"r²SCAN+rVV10": {"highest_filled": -9.79, "lowest_empty": -5.18}, "HSE06-D3(BJ)": {"highest_filled": -10.65, "lowest_empty": -4.91}}, "dipole_e_Å": -0.2, "positions_Å": "F95 0.27 -3.77 18.82; Zr112 -0.48 -2.16 18.16; F124 -1.20 -0.70 16.65; F127 0.88 -2.41 16.40; F128 -1.99 -1.82 19.26; F130 -1.85 -3.40 16.92; F131 0.73 -0.84 18.77"}, {"state": "the surface with 3 I on its Zr atom and 3 F fewer", "formula": "Zr₃₆O₄₈I₃F₄₅", "other_starts_relaxed_by_dft_lie_higher_by_eV": [0.18, 0.18, 0.22, 0.27, 0.28, 1.69, 1.76, 1.76, 2.18], "bonded_neighbours_Å": {"Zr111": "F123 2.19, F128 2.21, F125 2.25, I132 2.71, I130 2.72, I131 2.72"}, "bonds_that_tie_it_to_the_surface_Å": {"Zr111": [2.19, 2.21, 2.25]}, "ligands'_bonds_to_metal_atoms_Å": ["I: I130–Zr111 2.72", "I: I131–Zr111 2.72", "I: I132–Zr111 2.71"], "rise_from_its_starting_place_Å": 0.03, "bader_charges_e": {"Zr111": 2.29, "I130": -0.48, "I131": -0.5, "I132": -0.49, "sum over the ligands": -1.47}, "gap_eV": {"r²SCAN+rVV10": 1.9, "HSE06-D3(BJ)": 2.56}, "dipole_e_Å": -0.14}, {"state": "the surface with 4 I on its Zr atom and 4 F fewer", "formula": "Zr₃₆O₄₈I₄F₄₄", "other_starts_relaxed_by_dft_lie_higher_by_eV": [0.08, 0.23, 0.25, 0.3, 0.35, 1.86, 1.87, 1.96, 2.18], "bonded_neighbours_Å": {"Zr111": "F124 2.17, F128 2.18, I132 2.69, I129 2.71, I131 2.72, I130 3.22"}, "bonds_that_tie_it_to_the_surface_Å": {"Zr111": [2.17, 2.18]}, "ligands'_bonds_to_metal_atoms_Å": ["I: I129–Zr111 2.71", "I: I130–Zr106 2.85, I130–Zr111 3.22", "I: I131–Zr111 2.72", "I: I132–Zr111 2.69"], "rise_from_its_starting_place_Å": 0.39, "bader_charges_e": {"Zr111": 2.2, "I129": -0.48, "I130": -0.53, "I131": -0.48, "I132": -0.45, "sum over the ligands": -1.95}, "gap_eV": {"r²SCAN+rVV10": 1.92, "HSE06-D3(BJ)": 2.56}, "band_edges_from_the_vacuum_eV": {"r²SCAN+rVV10": {"highest_filled": -7.08, "lowest_empty": -5.16}, "HSE06-D3(BJ)": {"highest_filled": -7.46, "lowest_empty": -4.9}}, "dipole_e_Å": -0.17, "positions_Å": "Zr106 -4.20 2.17 14.48; Zr111 -7.04 1.90 18.55; F124 -7.14 3.09 16.73; F128 -7.32 0.45 16.95; I129 -6.24 -0.12 20.17; I130 -4.08 1.71 17.29; I131 -6.09 4.10 19.83; I132 -9.68 2.08 19.03"}, {"state": "HI", "formula": "HI", "bonded_neighbours_Å": {"H1": "I2 1.61"}, "bader_charges_e": {"H1": -0.06, "I2": 0.06}}, {"state": "HF", "formula": "HF", "bonded_neighbours_Å": {"H1": "F2 0.92"}, "bader_charges_e": {"H1": 0.72, "F2": -0.72}}, {"state": "the surface without its Zr atom and 4 F", "formula": "Zr₃₅O₄₈F₄₄", "other_starts_relaxed_by_dft_lie_higher_by_eV": [0.06, 0.09, 0.1, 0.12, 0.15, 1.17, 1.21, 1.3, 1.33, 1.37], "bonded_neighbours_Å": {"F123": "Zr105 1.89", "F126": "Zr111 1.89", "F121": "Zr102 1.89", "Zr105": "F123 1.89, F99 2.23, O92 2.12, O109 2.15, O89 2.19, O86 2.23, O79 2.25", "F124": "Zr106 1.90", "Zr112": "F127 1.88, F117 2.12, F100 2.24, F114 2.41, O85 2.06, O109 2.15, O89 2.16", "Zr106": "F124 1.90, F119 2.19, O88 2.11, O108 2.13, O85 2.16, O91 2.25, O80 2.30"}, "gap_eV": {"r²SCAN+rVV10": 4.55, "HSE06-D3(BJ)": 5.69}, "dipole_e_Å": 0.01, "positions_Å": "Zr105 8.45 9.46 14.56; Zr106 14.61 13.20 14.60; Zr112 11.37 10.92 15.24; F121 5.50 10.90 16.69; F123 8.24 9.57 16.44; F124 14.81 12.93 16.47; F126 4.81 7.33 17.01"}, {"state": "ZrI₄", "formula": "ZrI₄", "bonded_neighbours_Å": {"Zr1": "I3 2.69, I4 2.69, I2 2.69, I5 2.69"}, "bader_charges_e": {"Zr1": 1.96, "I2": -0.49, "I3": -0.49, "I4": -0.49, "I5": -0.49}, "homo_lumo_gap_eV": {"r²SCAN+rVV10": 3.51, "HSE06-D3(BJ)": 4.13}, "positions_Å": "Zr1 8.56 8.51 8.13; I2 8.72 9.57 10.59; I3 9.53 6.01 8.17; I4 9.99 10.00 6.41; I5 5.99 8.46 7.34"}, {"state": "ZrF₄", "formula": "ZrF₄", "bonded_neighbours_Å": {"Zr1": "F5 1.90, F3 1.90, F2 1.90, F4 1.90"}, "bader_charges_e": {"Zr1": 2.75, "F5": -0.69}}]}, "notes_on_the_results": {"doubts": ["In the surface with 4 I on its Zr atom and 4 F fewer, 4 atoms that lay over 6 Å from the site have moved by over 0.9 Å, so its energy includes a wider rearrangement, and may depend on the cell."]}, "run_times": ["r²SCAN+rVV10 relaxation in our DFT code, with the learned potential PET-MAD choosing the steps, 67 runs (127 to 132 atoms): 41 to 386 s each on 16 vCPUs (AMD EPYC, AMD EPYC 9755, Intel Xeon).", "r²SCAN+rVV10 single point in our DFT code, with a search for lower electronic states, 67 runs (127 to 132 atoms): 79 to 490 s each on 16 vCPUs (AMD EPYC, AMD EPYC 9755, AMD EPYC 9R45, Intel Xeon, Intel Xeon 6975P-C).", "search for low forms with the learned potential PET-MAD and D3(BJ), 18 runs (127 to 132 atoms): 862 to 5,855 s each on 16 vCPUs (AMD EPYC, Intel Xeon).", "search for low forms with the learned potential PET-MAD and D3(BJ), 2 runs (132 atoms): 2,909 to 4,368 s each on 32 vCPUs (AMD EPYC, Intel Xeon).", "rev-vdW-DF2 single point in our DFT code, with a search for lower electronic states, 5 runs (127 to 132 atoms): 92 to 159 s each on 16 vCPUs (AMD EPYC 9755).", "RPBE single point in our DFT code, with a search for lower electronic states, 5 runs (127 to 132 atoms): 79 to 138 s each on 16 vCPUs (AMD EPYC 9755).", "HSE06-D3(BJ) single point in our DFT code, with a search for lower electronic states, 5 runs (127 to 132 atoms): 18 to 25 s each on one H100.", "ωB97M-V single point in our DFT code, with a search for lower electronic states, 5 runs (127 to 132 atoms): 43 to 57 s each on one H100.", "search for a molecule's low forms with the learned potential OrbMol-v2, 4 runs (2 to 5 atoms): 7 to 16 s each on 8 vCPUs (AMD EPYC, Intel Xeon).", "r²SCAN+rVV10 relaxation of a molecule in our DFT code, with the learned potential OrbMol-v2 choosing the steps, 4 runs (2 to 5 atoms): 12 to 30 s each on 16 vCPUs (AMD EPYC, Intel Xeon).", "r²SCAN+rVV10 single point of a molecule in our DFT code, with a search for lower electronic states, 4 runs (2 to 5 atoms): 32 to 104 s each on 8 vCPUs (AMD EPYC, AMD EPYC 9755).", "rev-vdW-DF2 single point of a molecule in our DFT code, with a search for lower electronic states, 4 runs (2 to 5 atoms): 18 to 67 s each on 8 vCPUs (AMD EPYC, AMD EPYC 9755).", "RPBE single point of a molecule in our DFT code, with a search for lower electronic states, 4 runs (2 to 5 atoms): 9 to 25 s each on 8 vCPUs (AMD EPYC, AMD EPYC 9755).", "HSE06-D3(BJ) single point of a molecule in our DFT code, with a search for lower electronic states, 2 runs (2 atoms): 19 to 23 s each on 8 vCPUs (AMD EPYC).", "ωB97M-V single point of a molecule in our DFT code, with a search for lower electronic states, 2 runs (2 atoms): 66 to 90 s each on 8 vCPUs (AMD EPYC).", "HSE06-D3(BJ) single point of a molecule in our DFT code, with a search for lower electronic states (5 atoms): 71 s on 16 vCPUs (Intel Xeon).", "ωB97M-V single point of a molecule in our DFT code, with a search for lower electronic states (5 atoms): 84 s on 16 vCPUs (AMD EPYC).", "HSE06-D3(BJ) single point of a molecule in our DFT code, with a search for lower electronic states (5 atoms): 12 s on one H200.", "ωB97M-V single point of a molecule in our DFT code, with a search for lower electronic states (5 atoms): 14 s on one H200."]}